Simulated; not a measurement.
{"formula": "LaOCl", "space_group": "P4/nmm", "property": "relaxed structure and ground state", "method": {"name": "r²SCAN", "program": "ABINIT 10.8.3", "in_general": "The crystal is relaxed with density functional theory in ABINIT, a plane-wave PAW code, using r²SCAN, a meta-GGA functional, with spin. DFT starts from a learned potential's guess (PET-MAD or PET-OMat) where that lies near the starting structure, and from the starting structure too where the guess goes far. A few collinear magnetic orders are tried wherever a moment survives, and the relaxation keeps the starting symmetry unless such an order lowers it. All this is at 0 K, for perfectly ordered crystals, without zero-point energy, spin–orbit coupling, a Hubbard U or long-range dispersion forces. ABINIT's PAW files are the JTH set, which was made with PBE.", "caveats": ["With this program's PAW files, the formation energies of some oxides, nitrides and fluorides lay 0.04 to 0.07 eV per atom from another program's in tests."]}, "structure": {"origin_choice": 2, "cell": {"a": 4.129, "c": 6.952}, "sites": [["La", "2c", 0.25, 0.25, 0.1747], ["O", "2a", 0.75, 0.25, 0], ["Cl", "2c", 0.25, 0.25, 0.6322]], "relaxed_in": "r²SCAN", "starting_structure": "a measured one from the Crystallography Open Database", "before_relaxation": {"space_group": "P4/nmm", "origin_choice": 2, "cell": {"a": 4.12, "c": 6.883}, "sites": [["La", "2c", 0.25, 0.25, 0.1756], ["O", "2a", 0.75, 0.25, 0], ["Cl", "2c", 0.25, 0.25, 0.6299]]}}, "values": {"volume_Å3_per_atom": 19.76, "density_g_per_cm3": 5.33, "formation_energy_eV_per_atom": -3.486, "band_gap_eV": 4.57, "least_direct_gap_eV": 4.57, "magnetic_order": "none"}, "measured": ["Measured at 293 K: a = 4.120 Å and c = 6.883 Å (Maslen et al., Acta Crystallographica B, 1996; COD 2101549). The relaxed volume is 1.4% larger. In the measured cell, the relaxed fractional coordinates put every atom within 0.02 Å of its measured place."], "notes_on_the_results": {"notes": ["Relaxed LaOCl: space group P4/nmm, 6 atoms in the primitive cell, 19.76 Å³ per atom, 5.33 g/cm³", "Neighbours: La has 4 O at 2.40 Å and 5 Cl (1 at 3.18 and 4 at 3.21 Å) [1 more Cl at 3.77 Å]. O has 4 La at 2.40 Å. Cl has 5 La (1 at 3.18 and 4 at 3.21 Å). The shortest La–La distance is 3.80 Å.", "Formation energy: −3.486 eV per atom, from double hcp La (space group P6_3/mmc), O₂ molecules and Cl₂ molecules.", "Magnetism: no moments survive from a start with parallel spins.", "Band gap (r²SCAN): 4.57 eV, direct, at Γ. The valence bands are as high at a point near k = (0.23, 0, 0.5), to within 0.01 eV. Here k is in the reciprocal axes of the conventional cell."]}, "run_times": {"this_calculation": ["ABINIT, r²SCAN single point, 2 runs (6 atoms): 75 s (150 k-points) and 82 s (75 k-points, spin-polarised, light settings) on 16 vCPUs (Intel Xeon).", "The learned potential PET-OMat, finite-difference Hessian to precondition DFT's relaxation (6 atoms): 9 s on 4 vCPUs (AMD EPYC).", "ABINIT, r²SCAN relaxation (6 atoms, 75 k-points, 4 steps): 2.8 min on 16 vCPUs (Intel Xeon).", "ABINIT, r²SCAN single point with band energies (6 atoms, 72 k-points, bands at 90 k-points): 4.2 min on 16 vCPUs (Intel Xeon).", "Together these used 2.6 vCPU-hours."]}}